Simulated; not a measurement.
{"material": "amorphous In₇₉Ga₂₁ oxide", "family": "amorphous oxide semiconductors", "design": {"base": "In", "second": "Ga", "second_percent": 21, "third": null, "third_percent": 0, "fourth": null, "fourth_percent": 0}, "nominal_atomic_percent": {"Ga": 8.4, "In": 31.6, "O": 60.0}, "method": "One cell of this glass, which learned potentials quenched from the melt and DFT then relaxed. One cell's values scatter about the glass's. Springs kept the hot anions from pairing. So fast a quench leaves more disorder than a real glass has, and the composition may really crystallise or unmix. VASP then calculated the cells in r²SCAN+rVV10 at one k-point, without spin. A cell counts as relaxed if no force is over 0.15 eV/Å. A learned potential proposes how the ions follow a strain or a field, and directions in which it slides are pinned. That can leave one cell's modulus a fifth too high. The moduli are Voigt's averages, an upper bound. Neighbours are counted within 1.32 times the cation's usual distance to its three nearest anions, and their means are over the cations. The mean bond length averages each kind of bond's median. The formation energy is from the elements' crystals and molecules, whose runs had their own cutoff and k-meshes, with no correction. The electrons' responses are plain r²SCAN's. The spectrum is of independent electrons on a finer mesh, with the empty bands raised by HSE06's shift. Tauc's line is fitted where α is 30,000 to 200,000 per cm, and no gap is given where it ends well below the cells' lowest transitions. The index is at 633 nm, from ε∞ in a finite field, with that spectrum's dispersion.", "check_against_measurements": {"summary": "Against measurements on dense films and bulk glasses of oxides and oxynitrides, this method's mean error, and its root-mean-square error in a change, were: density 1% low and 5% (45 cases); Young's modulus 18% low and 21% (29 cases); index 1% high and 3% (34 cases); dielectric constant κ 3% low and 37% (76 cases); Tauc gap 13% low and 23% (31 cases, and 1 with no value). Over amorphous materials of all sorts, they were 1% high and 2% for 50 bond lengths, and 1% high and 13% for 53 coordination numbers. No formation energy or thermal conductivity was compared.", "properties": {"density": {"bar": "met", "least_change_taken_as_resolved": "12%"}, "Young's modulus": {"bar": "missed, with an error in a change of 21% (23% among films), against a bar of 11% and 64% for predicting no change", "least_change_taken_as_resolved": "26%"}, "refractive index": {"bar": "missed, with an error in a change of 4.1% among films, against a bar of 3.5% and 19% for predicting no change", "least_change_taken_as_resolved": "7%"}, "dielectric constant κ": {"bar": "missed, with an error in a change of 37% (45% among films), against a bar of 15% and 90% for predicting no change", "least_change_taken_as_resolved": "57%"}, "mean bond length": {"bar": "missed, with an error in a change of 2.7% among films, against a bar of 2% and 22% for predicting no change", "least_change_taken_as_resolved": "4%"}, "mean coordination number": {"bar": "missed, with an error in a change of 13% (15% among films), against a bar of 10% and 69% for predicting no change", "least_change_taken_as_resolved": "17%"}}}, "atoms_in_the_cell": {"Ga": 8, "In": 32, "O": 60}, "density_g_per_cm3": 6.694, "youngs_modulus_gpa": 111.607, "mean_coordination": 5.55, "mean_bond_length_angstrom": 2.12, "formation_energy_ev_per_atom": -1.835, "bulk_modulus_gpa": 112.552, "shear_modulus_gpa": 41.809, "failures": [], "structure_from_the_learned_potential": {"cubic_cell_side_angstrom": 10.899, "positions_angstrom": {"Ga": [[2.388, 2.93, 4.591], [0.9, 7.795, 10.367], [2.703, 9.99, 8.611], [4.362, 5.512, 4.523], [9.234, 0.126, 4.159], [7.785, 2.023, 6.445], [0.225, 6.443, 2.737], [9.699, 6.766, 7.588]], "In": [[4.175, 8.654, 6.28], [1.025, 5.222, 6.135], [9.736, 3.444, 4.353], [0.823, 4.812, 9.311], [0.78, 1.611, 6.953], [3.085, 8.14, 3.187], [6.278, 3.487, 3.421], [0.708, 9.025, 6.488], [5.553, 0.783, 8.657], [8.961, 3.324, 8.697], [8.917, 8.766, 1.871], [4.404, 0.871, 5.529], [3.694, 1.679, 2.239], [6.758, 5.737, 7.102], [0.509, 10.456, 0.694], [2.747, 2.212, 10.007], [5.694, 3.911, 10.283], [4.032, 3.925, 7.192], [6.045, 6.694, 1.395], [7.717, 8.923, 6.444], [4.165, 9.808, 0.456], [3.147, 4.966, 1.35], [0.725, 2.877, 1.463], [8.679, 6.536, 4.081], [8.623, 4.011, 1.386], [7.497, 0.902, 0.506], [1.239, 10.489, 3.754], [3.673, 6.646, 9.141], [9.491, 10.626, 8.629], [6.618, 8.624, 9.341], [8.91, 6.369, 10.532], [6.169, 9.659, 3.139]], "O": [[7.432, 10.183, 8.124], [4.725, 2.39, 4.03], [5.986, 7.919, 7.204], [2.439, 5.192, 7.888], [2.22, 9.653, 2.026], [2.974, 2.261, 6.34], [10.641, 5.341, 4.239], [9.792, 5.85, 1.572], [9.909, 2.717, 2.4], [4.622, 5.724, 0.107], [10.751, 10.886, 5.371], [2.826, 4.692, 5.16], [2.293, 3.443, 2.756], [10.157, 7.896, 3.4], [4.487, 2.689, 8.849], [8.469, 1.802, 4.723], [0.607, 3.045, 5.413], [5.226, 5.262, 8.463], [8.031, 4.559, 3.62], [10.341, 4.824, 7.619], [10.554, 8.498, 0.637], [1.735, 3.949, 0.087], [1.092, 2.633, 8.746], [7.598, 7.959, 0.214], [7.07, 2.623, 1.675], [4.615, 8.39, 9.821], [4.237, 7.277, 4.7], [8.05, 6.619, 8.608], [1.782, 1.225, 0.869], [7.216, 5.184, 0.379], [6.115, 1.424, 6.699], [0.209, 7.058, 6.386], [8.289, 6.834, 6.055], [2.562, 1.115, 4.013], [5.507, 4.682, 5.702], [7.92, 9.84, 4.654], [4.081, 10.56, 7.333], [4.807, 8.326, 1.936], [3.583, 0.28, 9.808], [4.989, 5.156, 2.81], [9.584, 0.326, 10.589], [9.745, 4.174, 10.382], [9.663, 8.881, 7.483], [7.299, 7.62, 2.911], [7.835, 3.797, 6.994], [1.744, 9.392, 10.158], [7.211, 2.388, 9.724], [2.03, 6.436, 2.509], [4.182, 3.003, 0.667], [4.94, 9.933, 4.75], [1.023, 10.644, 7.868], [7.803, 10.492, 2.12], [4.988, 0.156, 1.919], [10.613, 6.82, 9.328], [6.166, 10.57, 10.357], [9.362, 1.56, 7.521], [10.375, 10.719, 2.673], [2.058, 6.42, 10.467], [2.149, 9.042, 4.951], [2.676, 8.263, 7.752]]}}, "structure_relaxed_by_dft": {"cubic_cell_side_angstrom": 10.88, "positions_angstrom": {"Ga": [[2.377, 2.915, 4.58], [0.907, 7.782, 10.349], [2.699, 9.974, 8.596], [4.36, 5.494, 4.502], [9.199, 0.144, 4.118], [7.761, 2.005, 6.437], [0.249, 6.433, 2.736], [9.685, 6.751, 7.564]], "In": [[4.165, 8.632, 6.28], [1.022, 5.207, 6.125], [9.697, 3.455, 4.377], [0.824, 4.799, 9.3], [0.768, 1.609, 6.945], [3.097, 8.128, 3.194], [6.279, 3.471, 3.462], [0.69, 9.016, 6.469], [5.54, 0.79, 8.65], [8.955, 3.324, 8.678], [8.904, 8.769, 1.864], [4.379, 0.856, 5.516], [3.693, 1.675, 2.229], [6.753, 5.718, 7.076], [0.501, 10.457, 0.681], [2.741, 2.211, 9.995], [5.692, 3.907, 10.256], [4.03, 3.902, 7.167], [6.042, 6.682, 1.383], [7.687, 8.91, 6.428], [4.107, 9.781, 0.473], [3.156, 4.957, 1.344], [0.714, 2.884, 1.468], [8.686, 6.546, 4.071], [8.605, 4.003, 1.401], [7.462, 0.913, 0.52], [1.226, 10.458, 3.734], [3.672, 6.633, 9.119], [9.46, 10.602, 8.624], [6.591, 8.627, 9.333], [8.905, 6.364, 10.514], [6.16, 9.637, 3.134]], "O": [[7.405, 10.19, 8.095], [4.706, 2.379, 4.029], [5.97, 7.894, 7.212], [2.435, 5.171, 7.879], [2.222, 9.622, 2.01], [2.949, 2.238, 6.338], [10.628, 5.339, 4.237], [9.796, 5.842, 1.562], [9.894, 2.716, 2.43], [4.625, 5.714, 0.088], [10.723, 10.875, 5.349], [2.83, 4.681, 5.165], [2.284, 3.445, 2.75], [10.17, 7.911, 3.384], [4.476, 2.687, 8.834], [8.416, 1.807, 4.695], [0.594, 3.04, 5.405], [5.219, 5.247, 8.424], [8.018, 4.573, 3.606], [10.328, 4.805, 7.597], [10.507, 8.507, 0.589], [1.737, 3.942, 0.09], [1.072, 2.615, 8.744], [7.589, 7.953, 0.204], [7.05, 2.621, 1.694], [4.591, 8.378, 9.817], [4.251, 7.262, 4.706], [8.042, 6.572, 8.593], [1.776, 1.23, 0.878], [7.214, 5.177, 0.376], [6.072, 1.448, 6.69], [0.218, 7.05, 6.356], [8.272, 6.831, 6.038], [2.553, 1.095, 3.999], [5.524, 4.644, 5.664], [7.911, 9.813, 4.638], [4.078, 10.533, 7.326], [4.804, 8.305, 1.939], [3.58, 0.289, 9.798], [4.987, 5.141, 2.787], [9.55, 0.34, 10.576], [9.737, 4.151, 10.378], [9.632, 8.858, 7.478], [7.297, 7.61, 2.898], [7.846, 3.795, 6.955], [1.758, 9.385, 10.159], [7.203, 2.39, 9.703], [2.058, 6.42, 2.519], [4.189, 2.993, 0.661], [4.957, 9.905, 4.762], [1.017, 10.621, 7.853], [7.797, 10.499, 2.137], [4.983, 0.145, 1.92], [10.61, 6.795, 9.302], [6.154, 10.552, 10.348], [9.346, 1.55, 7.506], [10.358, 10.716, 2.638], [2.072, 6.41, 10.471], [2.156, 9.032, 4.95], [2.663, 8.233, 7.746]]}}, "run_times": ["melt and quench on the learned potential PET-MAD-S 1.6, 4 runs (100 atoms): 2,100 to 4,160 s each on 16 vCPUs (AMD EPYC, Intel Xeon).", "r²SCAN+rVV10 relaxation in VASP, 6 runs (100 atoms): 2,645 to 6,999 s each on 16 vCPUs (AMD EPYC, Intel Xeon).", "r²SCAN response to a field in VASP, 4 runs (100 atoms): 1,971 to 5,122 s each on 16 vCPUs (AMD EPYC).", "r²SCAN+rVV10 force constants in VASP, 4 runs (100 atoms): 1,336 to 2,499 s each on 16 vCPUs (AMD EPYC).", "r²SCAN+rVV10 elastic constants in VASP, 6 runs (100 atoms): 1,823 to 3,270 s each on 16 vCPUs (AMD EPYC, Intel Xeon).", "HSE06 levels in VASP, 4 runs (100 atoms): 212 to 392 s each on 16 vCPUs (AMD EPYC, Intel Xeon).", "r²SCAN optical spectrum in VASP, 4 runs (100 atoms): 1,193 to 2,923 s each on 16 vCPUs (AMD EPYC, Intel Xeon).", "melt and quench on the learned potential PET-MAD-S 1.6 (with VASP's single points, to correct its pressure), 2 runs (100 atoms): 2,698 to 4,990 s each on 16 vCPUs (AMD EPYC)."]}